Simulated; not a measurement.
{"formula": "SrBi2O4", "space_group": "C2/m", "property": "point defect", "of": {"defect": "interstitial O"}, "method": {"name": "HSE06 supercell at one k-point, with the atoms relaxed from where r²SCAN+rVV10 left them after a search in PBEsol, and corrected for its size, with r²SCAN+rVV10's changes of energy in a larger supercell of 140 atoms", "program": "VASP 6.6.1, with our DFT code for the band gap and the permittivities, and pydefect 0.10.1 for the correction", "known_error": "This sort of defect wasn't checked systematically, but donors' levels deeper than 0.1 eV were 0.3 eV from measured ones on average, and anion vacancies' 0.5 eV; those tests had no larger supercell and no relaxation in the hybrid."}, "notes": ["Charges from +2 to −2 were calculated, in a supercell of 56 atoms whose images lie 10.5 Å apart. There, at one mean-value k-point, away from Γ, VASP relaxed 38 defect structures with PBEsol, and then, with r²SCAN+rVV10, the best at each charge that the defect held. A relaxation stops, often at its first step in the second functional, once it is predicted to gain under 4 meV more in the first or 8 meV in the second, and that gain is counted. One that runs out of steps may have up to 50 meV left. The size correction (after Kumagai and Oba) uses a static permittivity of 9 to 26 by axis.", "VASP then relaxed the perfect cell and six of the defect's structures in HSE06, on the same lattice but without dispersion forces. The perfect cell's atoms moved by up to 0.07 Å, which gained 0.13 eV, and the defect's structures were given the same moves beforehand. The valence-band top is the perfect cell's highest level, moved by r²SCAN's step from its k-point to the true top. The gap of 3.78 eV is HSE06's by our DFT code on r²SCAN's structure, plus the 0.05 eV by which relaxing widened it at the cell's k-point. These values leave out spin–orbit coupling, which narrows the ground state's gap by 0.17 eV.", "Each charge's spin was chosen at a k-point that splits degenerate levels, and in PBEsol unless another came close there, so a higher one may be the true one. Only its likeliest places were calculated, so a lower one may have been missed. Only the nearest neighbours are listed, so longer bonds may be left out.", "The remaining notes are on the crystal's structure and ground state.", "Without spin–orbit coupling, a wide gap in r²SCAN+rVV10 of an oxide of Bi is typically within about 10% of the measured edge of absorption.", "With spin–orbit coupling a gap in r²SCAN+rVV10 is usually too narrow, so it needn't be nearer the real one than the gap without."], "caution": "Some of these results are doubtful; see the notes after them.", "values": {"host_band_gap_eV": 3.78, "stable_charges": [2, 0, -1, -2], "transition_levels": [{"charges": "+2/0", "above_valence_band_eV": 0.72, "below_conduction_band_eV": 3.06}, {"charges": "0/-1", "above_valence_band_eV": 2.04, "below_conduction_band_eV": 1.74}, {"charges": "-1/-2", "above_valence_band_eV": 2.21, "below_conduction_band_eV": 1.58}], "capture_of_a_carrier": {"charge_before": -1, "captures": "hole", "zero_phonon_line_eV": 2.04, "relaxation_energy_eV": 1.07, "mean_phonon_energy_meV": 54, "huang_rhys_factor": 20.0, "classical_barrier_to_nonradiative_capture_eV": 0.22, "emission_peak_if_radiative_eV": 0.96, "emission_width_at_300_K_eV": 0.64}}, "structure": {"cell": {"a": 19.22, "b": 4.328, "c": 5.991, "beta": 93.55}, "sites": [["Sr", "4i", 0.2349, 0, 0.2605], ["Bi", "4i", 0.101, 0, 0.8121], ["Bi", "4i", 0.4248, 0, 0.7258], ["O", "4i", 0.0914, 0, 0.1713], ["O", "4i", 0.2056, 0, 0.8501], ["O", "4i", 0.3267, 0, 0.5764], ["O", "4i", 0.4057, 0, 0.0739]], "relaxed_in": "r²SCAN+rVV10", "starting_structure": "a calculated one from the Materials Project"}, "ground_state": {"method": "r²SCAN+rVV10", "program": "our DFT code", "energy_above_hull_meV_per_atom": 0, "magnetic_order": "none"}, "notes_on_the_results": {"notes": ["With r²SCAN+rVV10, VASP also relaxed the states that are stable or nearly so in a larger supercell, of 140 atoms whose images lie 14.5 Å apart, and corrected them likewise. That changed their energies by −0.11 eV at +2, +0.06 eV at +1, +0.09 eV at 0, +0.01 eV at −1 and −0.06 eV at −2. HSE06 wasn't run in that cell, and its energies at those charges are given the same changes.", "As the Fermi level rises through the gap, the defect's charge goes from +2 to 0, then −1, then −2. (+2/0) lies 0.72 eV above the valence-band top and 3.06 eV below the conduction-band bottom. It takes more than one electron at once (negative U), and there the charge +1 lies 0.22 eV higher. (0/−1) lies 2.04 eV above the valence-band top and 1.74 eV below the conduction-band bottom. (−1/−2) lies 2.21 eV above the valence-band top and 1.58 eV below the conduction-band bottom.", "Counting from the valence-band top, the study from r²SCAN+rVV10's energies, in HSE06's gap of 3.73 eV on r²SCAN's structure, has (+2/0) at 0.81 eV; (0/−1) at 1.90 eV; (−1/−2) at 2.15 eV.", "At a charge of −2, it has 4 Bi at 2.28 to 2.74 Å. At a charge of −1, with one unpaired electron and 45% of the atoms' spin on one O, it has 3 Bi at 2.18 to 2.63 Å and 1 O at 2.65 Å. At a charge of 0, it has 1 Bi at 1.98 Å. At a charge of +2, it has 2 Bi at 2.11 Å.", "The defect's own relaxation in HSE06 gained 0.06 eV at +2, 0.03 eV at +1, 0.06 eV at 0, 0.03 eV at −1 and 0.05 eV at −2.", "At a charge of −1 the defect can capture a hole from the valence-band top, which frees 2.04 eV. The atoms then move, by 2.9 amu^½ Å in mass-weighted distance, and give 1.07 eV to phonons, so the emission peaks at 0.96 eV. Of that relaxation, 0.26 eV is the correction for the cell's size, mostly for the ions' polarisation beyond it. The motion and its forces are only those within the cell. By the forces that set off that motion, the phonons' mean energy is 54 meV, and so the Huang–Rhys factor is 20. That makes the band 0.57 eV wide at half its height in the cold, and 0.64 eV at 300 K. The two states' parabolas cross 0.22 eV up, which is the classical barrier to capture without light. Any error in HSE06's gap passes into these energies. Stiff modes rule the phonons' mean energy, so the Huang–Rhys factor is a lower bound. In our one test, HSE06 put the emission of C in GaN 0.6 eV too low.", "At a charge of +2 at least one starting structure didn't settle, or rearranged the whole cell, and is left out.", "The charge −1 is stable by only 0.08 eV, which is within this method's error, so it may not be stable at all. In such a compound of Bi, HSE06's gap may be too wide as well as too narrow, and the levels' depths err with it."]}, "run_times": {"this_property": ["Our DFT code, r²SCAN single point, 2 runs (14 atoms): 7 s (36 k-points) and 18 s (160 k-points) on 4 vCPUs (AMD EPYC).", "Our DFT code, r²SCAN single point with band energies (14 atoms, 36 k-points, bands at 94 k-points): 7 s on 16 vCPUs (AMD EPYC).", "Our DFT code, r²SCAN single point with band energies, 3 runs (14 atoms): from 8 s (100 k-points, bands at 4 k-points) to 13 s (36 k-points, bands at 32 k-points) on 4 vCPUs (AMD EPYC), summing to 32 s.", "Our DFT code, HSE06 single point with band energies (14 atoms, 25 k-points, bands at 9 k-points): 52 s on 16 vCPUs (AMD EPYC).", "Our DFT code, r²SCAN DFPT Γ-point phonons, permittivity and Born charges with their ground state (14 atoms, 36 k-points, further k-points of its own for the field's response): 56 s on 4 vCPUs (AMD EPYC 9R45).", "pydefect, finite-size charge corrections, 48 runs: 2 to 3 s each on 4 vCPUs, summing to 1.9 min.", "Its runs, timed or not, include those on the perfect crystal, and the semilocal search for the defect's structures."]}}